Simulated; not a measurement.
{"formula": "MgCo3Si7", "space_group": "R-3c", "property": "electric field gradients and quadrupole couplings", "method": {"name": "r²SCAN", "program": "dft", "known_error": "In our tests on 74 crystals, 83 quadrupole couplings of various elements lay typically 10% from the measured ones, and within 25% four times in five, though small ones can be far off."}, "notes": ["The gradients are for atoms at rest. Vzz is the tensor's principal value of largest size. A coupling is the size of eQVzz/h, for the isotope's tabulated quadrupole moment Q (Stone, IAEA, INDC(NDS)-0833, 2021). A site's number counts its element's sites in the structure's order.", "The remaining notes are on the crystal's structure and ground state.", "r²SCAN puts the magnetic metals Cr, Fe and Co too low in energy beside many of their compounds, so one that has been made can seem unstable, most of all where that element is among its competing phases."], "caution": "Some of these results are doubtful; see the notes after them.", "values": {"sites": {"Mg": {"Vzz_1e21_V_per_m2": 0.74, "asymmetry": 0.0, "isotope": "25Mg", "quadrupole_coupling_size_MHz": 3.56, "highest_NQR_line_MHz": 1.07}, "Co": {"Vzz_1e21_V_per_m2": -3.04, "asymmetry": 0.34, "Vzz_axis": "at 45° to its shortest bond (to Si)", "isotope": "59Co", "quadrupole_coupling_size_MHz": 30.8, "highest_NQR_line_MHz": 6.53}, "Si1": {"Vzz_1e21_V_per_m2": 3.53, "asymmetry": 0.0}, "Si2": {"Vzz_1e21_V_per_m2": 4.53, "asymmetry": 0.22}}}, "structure": {"cell": {"a": 7.161, "c": 18.89}, "sites": [["Mg", "6b", 0, 0, 0], ["Co", "18e", 0.3228, 0, 0.25], ["Si", "6a", 0, 0, 0.25], ["Si", "36f", 0.0136, 0.2108, 0.1368]], "relaxed_in": "r²SCAN", "starting_structure": "a guess, made by putting other elements into another crystal's structure, and relaxing or resizing it with learned potentials"}, "ground_state": {"method": "r²SCAN", "program": "dft", "energy_above_hull_meV_per_atom": 112, "magnetic_order": "none"}, "notes_on_the_results": {"notes": ["By Löwdin's projections, Co's d orbitals hold 8.10 electrons, and dxy + dx²−y² − (dxz + dyz)/2 − dz² is −0.22, with z along the axis of Vzz. These counts move charge from anions to cations, so they compare only between sites with like neighbours, and to about 0.03 electron. A positive imbalance makes Vzz more positive, but uneven p orbitals, which aren't counted, often outweigh it.", "At Mg, Si1 and Si2, a coarser mesh of k-points may change the gradient by up to a quarter, or by 0.04 × 10²¹ V/m² where it is small."]}, "run_times": {"this_property": ["r²SCAN single point with electric field gradients, 2 runs (22 atoms): 14 s (7×7×7 k-mesh) and 15 s (9×9×9 k-mesh) on 16 vCPUs.", "r²SCAN single point (22 atoms, 7×7×7 k-mesh): 11 s on 16 vCPUs (AMD EPYC).", "Together these used 11 vCPU-minutes."]}}